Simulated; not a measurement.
{"material": "amorphous Si₁₃In₁₀As₆S₇₁", "nominal_atomic_percent": {"As": 6.0, "In": 10.0, "S": 71.0, "Si": 13.0}, "how_its_cells_were_made": "A learned potential (a NEP) cooled 6 melts of about 100 atoms (starting temperature 1200 K) at 0.7 K/ps, under 0.3 GPa, and another, PET-MAD, annealed them. VASP, in r²SCAN+rVV10 without spin, then relaxed each glass's atoms and volume at 0 K. The melts were cooled under a load, which was chosen to bring six trial glasses near their measured densities. So fast a quench leaves more disorder than a real glass has, and the composition may really crystallise or unmix.", "cell": "Number 3 of 6. One cell's values scatter about the glass's.", "atoms_in_the_cell": {"As": 6, "In": 10, "S": 71, "Si": 13}, "structure": {"method": "A learned potential's quench, last relaxed in r²SCAN+rVV10 by our DFT code.", "cubic_cell_side_angstrom": 14.017, "positions_angstrom": {"As": [[7.45, 13.47, 10.88], [0.92, 4.21, 7.25], [4.27, 5.79, 2.12], [6.87, 12.91, 0.06], [4.77, 11.77, 10.6], [8.38, 8.51, 1.76]], "In": [[10.18, 6.82, 4.0], [9.5, 3.68, 4.5], [0.19, 8.28, 2.91], [12.29, 6.55, 0.81], [9.76, 4.67, 12.14], [13.93, 9.5, 12.56], [12.41, 13.77, 13.47], [10.23, 0.8, 11.09], [10.01, 11.22, 11.5], [13.13, 13.27, 10.26]], "S": [[9.66, 8.44, 6.99], [3.43, 7.89, 2.25], [12.94, 7.78, 11.05], [12.72, 9.46, 6.11], [5.88, 13.22, 9.29], [1.78, 12.57, 1.4], [7.1, 3.47, 4.92], [11.4, 9.94, 13.27], [6.36, 0.54, 12.58], [1.63, 5.57, 11.81], [10.33, 11.36, 3.91], [4.77, 12.01, 0.1], [12.93, 0.19, 1.78], [7.49, 11.38, 11.67], [9.67, 2.85, 13.72], [12.59, 4.19, 1.31], [3.44, 8.86, 5.63], [3.7, 3.38, 10.09], [1.52, 1.79, 13.93], [11.58, 8.72, 7.65], [8.54, 10.1, 7.62], [0.65, 10.15, 8.81], [9.26, 5.13, 2.21], [9.42, 11.69, 2.09], [10.22, 1.48, 6.66], [4.27, 10.06, 9.16], [0.59, 13.71, 8.29], [7.64, 10.66, 2.08], [0.41, 7.79, 0.45], [2.66, 2.78, 6.73], [2.26, 4.8, 1.43], [2.46, 12.09, 6.23], [3.55, 5.82, 12.55], [12.65, 1.4, 11.53], [8.39, 4.9, 7.9], [10.34, 6.84, 13.31], [2.29, 9.36, 11.8], [11.89, 0.7, 5.55], [11.71, 8.22, 2.64], [12.82, 11.53, 6.39], [0.28, 3.4, 9.3], [2.64, 12.6, 10.37], [13.97, 12.17, 12.32], [8.59, 2.53, 10.38], [6.77, 6.12, 13.84], [4.34, 11.37, 3.56], [6.47, 8.03, 0.48], [10.0, 13.35, 13.12], [4.58, 7.0, 11.15], [10.79, 12.76, 9.58], [0.98, 6.58, 4.48], [5.14, 5.22, 7.37], [10.34, 1.98, 2.91], [9.61, 8.89, 10.56], [7.92, 7.82, 3.82], [11.27, 2.59, 8.04], [7.83, 11.06, 5.98], [5.93, 2.11, 7.84], [10.99, 5.05, 10.06], [1.99, 5.94, 8.29], [0.79, 10.52, 3.7], [1.8, 1.63, 3.18], [13.53, 1.08, 6.48], [9.26, 12.4, 5.31], [4.27, 5.59, 4.37], [4.67, 2.29, 1.36], [7.61, 6.35, 11.94], [11.06, 5.23, 5.57], [6.74, 0.01, 2.2], [4.83, 0.57, 2.59], [6.1, 5.8, 10.56]], "Si": [[1.93, 4.57, 9.95], [3.83, 12.58, 1.88], [4.23, 3.4, 8.03], [6.76, 3.87, 6.94], [9.72, 3.73, 9.04], [10.56, 3.58, 1.53], [0.96, 0.52, 1.55], [2.61, 10.59, 4.69], [2.37, 10.49, 10.04], [11.1, 8.31, 11.88], [2.96, 7.26, 4.25], [2.56, 2.73, 1.51], [0.7, 11.73, 7.37]]}}, "density": {"method": "The volume that VASP's r²SCAN+rVV10 gave after the learned potential's quench.", "known_error": "It was about 4% under the measured density in 32 chalcogenide glasses and films.", "g_per_cm3": 2.56}, "thermal_conductivity": {"method": "Calculated by the harmonic theory of Allen and Feldman, in r²SCAN+rVV10 without spin, by our plane-wave PAW DFT code. That relaxed the cell's atoms again at its volume, to 0.003 eV/Å, and found its force constants by perturbation theory, at 300 eV and Γ. They were interpolated to 4×4×4 wavevectors, with the long-ranged forces of the Born charges. A mode's diffusivity sums its couplings to the others by the heat flux, and we gave that sum's delta function a Gaussian's standard deviation of 0.7 meV, which is four spacings of the lower half of the modes. The modes have Bose–Einstein statistics, and the structure is frozen at every temperature. Anharmonicity, the long free paths of sound waves, any electrons' heat and a film's interfaces are left out.", "known_error": "It usually reads low, and it failed its check on changes. For about 35 chalcogenide glasses and films at room temperature, it gave a median of about 0.75 of the measured value, and 0.6 to 1.15 for eight in ten. Most bulk selenides read about 0.7, as did Ge₂Sb₂Te₅, the best-measured film, while one laboratory's films and two Te-rich glasses mostly read high. It followed the changes among bulk Ge–Ga–Se glasses, but among like tellurides it did worse than assuming none. Other temperatures are unchecked, and many such glasses soften or crystallise below 600 K.", "at_300_k_w_per_m_k": 0.161, "along_x_y_and_z_at_300_k_w_per_m_k": [0.172, 0.148, 0.162], "by_temperature_w_per_m_k": {"100 K": 0.131, "150 K": 0.145, "200 K": 0.153, "250 K": 0.158, "300 K": 0.161, "400 K": 0.164, "500 K": 0.166, "600 K": 0.167}}, "dielectric_response": {"method": "Perturbation theory in r²SCAN+rVV10 by our DFT code, on one shifted k-point, with the ions' part from the harmonic modes at Γ. One soft mode can dominate that part in a cell.", "known_error": "These weren't checked against measurements, and defect levels in a quenched cell's gap can inflate them. In 99 chalcogenide cells the electronic constant was a median 6% above that of a method in VASP, and the static one 9%.", "electronic_dielectric_constant": 4.83, "static_dielectric_constant": 8.17, "mean_born_charges_e": {"As": 1.88, "In": 2.74, "S": -1.02, "Si": 2.59}}, "run_times": ["r²SCAN+rVV10 relaxation, perturbation theory with a field and Allen–Feldman sums in our DFT code (100 atoms): 472 s on 16 vCPUs (AMD EPYC)."]}